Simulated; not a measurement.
{"formula": "V5Fe4Co", "space_group": "P4/mmm", "property": "Bader charges", "method": {"name": "r²SCAN, with Bader's analysis of the density", "program": "our DFT code", "known_error": "In our tests on over 100 crystals, our DFT code's and VASP's mean charges of an element differed by 0.01 e in the median, and by about 0.3 e at most, in perchlorates, where our DFT code's match a calculation with all the electrons."}, "notes": ["Sites are numbered by element in the order of the structure's list, and are given only where an element's atoms differ by 0.05 e or more.", "A Bader charge is not an oxidation state: in a salt it's usually smaller, and in an alloy it also counts how the atoms share the space.", "Our own script averages the atoms' charges, and gives any maximum of the density on a bond between two like atoms of a non-metal or metalloid to those atoms.", "Electrons between the atoms, as in an electride, count as an atom's unless the density has a maximum there.", "The remaining notes are on the crystal's structure and ground state.", "r²SCAN puts the magnetic metals Cr, Fe and Co too low in energy beside many of their compounds, so one that has been made can seem unstable, most of all where that element is among its competing phases.", "r²SCAN can give a metal moments that are too large, or that the real one lacks, and can choose the wrong order."], "values": {"mean_charges_e": {"V": 0.84, "Fe": -0.82, "Co": -0.92}, "charges_of_unlike_sites_e": {"V1": 0.81, "V2": 0.81, "V3": 0.87}, "mean_basin_volumes_Å3": {"V": 10.5, "Fe": 14.4, "Co": 14.1}}, "structure": {"cell": {"a": 2.929, "c": 14.474}, "sites": [["V", "1a", 0, 0, 0], ["V", "2g", 0, 0, 0.2021], ["V", "2g", 0, 0, 0.4021], ["Fe", "2h", 0.5, 0.5, 0.102], ["Fe", "2h", 0.5, 0.5, 0.3047], ["Co", "1d", 0.5, 0.5, 0.5]], "relaxed_in": "r²SCAN", "starting_structure": "a calculated one from the Alexandria database"}, "ground_state": {"method": "r²SCAN", "program": "our DFT code", "energy_above_hull_meV_per_atom": 78, "magnetic_order": "ferrimagnetic"}, "run_times": {"this_property": ["Our DFT code, r²SCAN single point with Bader charges (10 atoms, 864 k-points, spin-polarised): 45 s on 16 vCPUs (AMD EPYC)."]}}